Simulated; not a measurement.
{"formula": "K2Mg(SO4)2·6H2O", "space_group": "P2_1/c", "property": "spin–orbit splittings at the band edges", "method": {"name": "r²SCAN with spin–orbit coupling", "program": "dft", "known_error": "In our tests on 11 semiconductors with no atom heavier than tellurium, r²SCAN's split-off energies were typically 5% under the measured ones (in Carrier and Wei, arXiv:cond-mat/0403409), while its gaps are usually too narrow, and its spin splittings have had only one test against measurement (Sakano et al., arXiv:1205.3005)."}, "notes": ["The bands, and so the gap, were made self-consistent with spin–orbit coupling, with no atom moved.", "The crystal has an inversion, which with time reversal keeps every level twofold, so no band's spins are split.", "The remaining notes are on the crystal's structure and ground state.", "The gap in r²SCAN is typically 20 to 30% too narrow, by our tests."], "structure": {"cell": {"a": 6.131, "b": 12.131, "c": 9.009, "beta": 104.36}, "sites": [["K", "4e", 0.3408, 0.1582, 0.6329], ["Mg", "2a", 0, 0, 0], ["H", "4e", 0.0048, 0.6914, 0.6426], ["H", "4e", 0.0751, 0.6014, 0.7694], ["H", "4e", 0.0906, 0.1235, 0.2519], ["H", "4e", 0.3217, 0.0859, 0.2218], ["H", "4e", 0.3362, 0.6453, 0.5261], ["H", "4e", 0.342, 0.5605, 0.3959], ["S", "4e", 0.2791, 0.6337, 0.088], ["O", "4e", 0.0289, 0.1157, 0.8314], ["O", "4e", 0.0554, 0.6708, 0.1058], ["O", "4e", 0.1676, 0.1086, 0.1711], ["O", "4e", 0.2536, 0.5757, 0.9407], ["O", "4e", 0.296, 0.5694, 0.4918], ["O", "4e", 0.3841, 0.5573, 0.2146], ["O", "4e", 0.4305, 0.7303, 0.0951]], "relaxed_in": "r²SCAN", "starting_structure": "a measured one from the Crystallography Open Database"}, "values": {"r²SCAN_gap_without_the_coupling_eV": 5.93, "r²SCAN_gap_with_the_coupling_eV": 5.93, "valence_top_at": "Γ", "conduction_bottom_at": "Γ", "valence_spin_splitting_meV": 0, "valence_spin_splitting_coefficient_α_eV_Å": 0, "conduction_spin_splitting_meV": 0, "conduction_spin_splitting_coefficient_α_eV_Å": 0}, "ground_state": {"method": "r²SCAN", "program": "dft", "energy_above_hull_meV_per_atom": 0, "magnetic_order": "none"}, "notes_on_the_results": {"notes": ["Without the coupling, neither edge is a threefold level that lies clear of the other bands, so no split-off energy is given."]}, "run_times": {"this_property": ["r²SCAN+SOC single point with band energies (62 atoms, 20 k-points, with a search for the band edges over many further k-points): 45 s on 16 vCPUs (AMD EPYC)."]}}